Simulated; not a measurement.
{"formula": "Zr3TiBi4", "space_group": "Pmmn", "property": "Bader charges", "method": {"name": "r²SCAN+rVV10, with Bader's analysis of the density", "program": "our DFT code", "known_error": "In our tests on over 100 crystals, our DFT code's and VASP's mean charges of an element differed by 0.01 e in the median, and by about 0.3 e at most, in perchlorates, where our DFT code's match a calculation with all the electrons."}, "notes": ["A Bader charge is not an oxidation state: in a salt it's usually smaller, and in an alloy it also counts how the atoms share the space.", "Our own script averages the atoms' charges, and gives any maximum of the density on a bond between two like atoms of a non-metal or metalloid to those atoms.", "Electrons between the atoms, as in an electride, count as an atom's unless the density has a maximum there.", "The values leave out spin–orbit coupling.", "The remaining notes are on the crystal's structure and ground state.", "r²SCAN+rVV10 can give a metal moments that are too large, or that the real one lacks, and can choose the wrong order."], "caution": "The crystal's structure or ground state is in some doubt; see the notes after the results.", "values": {"mean_charges_e": {"Zr": 1.2, "Ti": 1.08, "Bi": -1.17}, "mean_basin_volumes_Å3": {"Zr": 17.8, "Ti": 14.4, "Bi": 32.7}}, "structure": {"origin_choice": 2, "cell": {"a": 5.622, "b": 11.238, "c": 6.291}, "sites": [["Zr", "2a", 0.25, 0.25, 0.1581], ["Zr", "4e", 0.25, 0.4999, 0.8432], ["Ti", "2b", 0.25, 0.75, 0.1561], ["Bi", "2a", 0.25, 0.25, 0.6817], ["Bi", "2b", 0.25, 0.75, 0.6864], ["Bi", "4e", 0.25, 0.5055, 0.3194]], "relaxed_in": "r²SCAN+rVV10", "starting_structure": "a calculated one from the Alexandria database"}, "ground_state": {"method": "r²SCAN+rVV10", "program": "our DFT code", "energy_above_hull_meV_per_atom": 84, "magnetic_order": "antiferromagnetic"}, "notes_on_the_results": {"notes": ["The remaining notes are on the crystal's structure and ground state.", "In its magnetic order, a distortion shifts atoms by up to 0.02 Å, which is averaged out in the structure that is given."]}, "run_times": {"this_property": ["Our DFT code, r²SCAN+rVV10 single point with Bader charges (32 atoms, 128 k-points, spin-polarised): 4.8 min on 16 vCPUs (Intel Xeon)."]}}